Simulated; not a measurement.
{"property": "hyperfine couplings of a paramagnetic defect, as ESR and ENDOR would see them", "host": "α-quartz SiO₂", "formula": "SiO2", "defect": "F on a site of O next to P on a site of Si", "symbol": "F_O–P_Si", "charge": -1, "spin_S": "1/2", "method": "Every coupling is calculated by DFT, and not measured, in the plane-wave PAW program VASP 6.6.1 (a patched build), with the tensors as in Szász, Hornos, Marsman and Gali (Phys. Rev. B 88, 075202). Each is under its method's name: the screened hybrid HSE06; DD-PBE0, an unscreened hybrid with a share of 1/ε∞ = 0.417 of exact exchange (with ε∞ from r²SCAN in our DFT code); the meta-GGA r²SCAN; or the GGA PBEsol. With less exact exchange a trapped carrier tends to spread further. The cell has 144 sites, on r²SCAN's lattice from our DFT code, with the Γ point alone, a cutoff of 400 eV and the PAW files F, O, P_GW and Si_GW. The starting structure and the spin came from an earlier search over sites, shapes and spins, in r²SCAN and HSE06 in our DFT code. HSE06 relaxed it at that spin, aiming at forces under 0.05 eV/Å. Each method was then made self-consistent at that one structure and spin, from HSE06's orbitals. The contact term includes VASP's perturbative term for the core's polarisation at F and O, which VASP finds with a GGA's potential in every method. It leaves out the frozen core's polarisation at P and Si. The calculation is scalar-relativistic, with no spin–orbit coupling, and so has no g shift and no orbital term. It has no vibrations either. Nuclear spins, moments and abundances are from EasySpin's table, after Stone (IAEA INDC(NDS)-0658 and 0650).", "lab_check": "For nuclei other than transition-metal guests' own, the method passed its check against 73 measured couplings of 45 centres: HSE06's median error in a coupling's size was 7%, with 65 within 30%. DD-PBE0's was 7%, r²SCAN's 10% and PBEsol's 19%. HSE06's median error in 16 measured quadrupole couplings' sizes was 8%, and 58 of 71 centres had the point group of their source's model. Signs weren't checked, and many of the measured values were read from abstracts or from others' tables. Another 8 measured centres have no finished calculation.", "known_error": "In tests in HSE06 on a few centres, the largest coupling of the atom with the most spin changed by up to 7% in a cell twice as large (5 centres, in SiC, AlN, Si₃N₄ and HfO₂), by up to 3% with a higher cutoff and finer grids (9 centres), and by under 1% when relaxed further (10). In the first two of those tests, weaker couplings changed by up to 11% and 6%. All of those were at the Γ point. For five more centres in smaller cells of InGaZnO₄, In₂O₃ and ZnO, three of them at a mean-value point, the higher cutoff and finer grids changed none by over 4%. In narrower gaps the spin reaches further, and the errors are larger: for Se⁺ in Si, in PBEsol, 512 sites on a mesh changed the nearest Si's coupling by about 20%, and a weaker one by over a factor of two. Each PAW file was tested on a few small radicals or free ions, against all-electron X2C in PySCF in the same functional, with the coupling's operator by our own code. Each isotope below has VASP's error in a for the worst test with s-like spin, and for the worst with pure p or d spin, whose a comes from polarisation alone, where there was such a test. Those errors are percentages of the all-electron HSE06 value, and a positive one lies on the side away from zero. With p or d spin, much of r²SCAN's and PBEsol's difference from HSE06 in a is this error in the core's treatment, so b and the atoms' spins compare the functionals more fairly. The field gradients weren't tested in that way. Quadrupole couplings of B, Zn, Ga, Ge and In may be somewhat off. Searching 61 defects again, with three times the random moves, found a lower state at 7 of their 183 stable charges (4%).", "definitions": "Couplings are for H = S·A·I, with the state's whole spin S, and include the sign of the isotope's magnetic moment. The isotropic part a is the contact term. The axial part b is half of the dipolar principal value of largest size, so an axial tensor has a + 2b along its axis and a − b across it. At g = 2, 28.0 MHz splits a line by 1 mT. Vzz is the electric field gradient's principal value of largest size, and η is |Vxx − Vyy|/|Vzz|. In the methods other than HSE06, b and Vzz are from the principal values whose axes lie nearest to HSE06's. An atom's spin is the net spin, in electrons, of all the space that is nearer to it than to any other atom, so a vacancy's is shared among its neighbours. The parts by angular momentum are those within its PAW sphere, which misses much of a diffuse orbital and can take in some of a neighbour's. Places are in Å from the defect's middle. They and the axes are in the Cartesian frame of the primitive cell below. A small v is a vacancy.", "notes": ["In the search this charge was never the lowest, at any Fermi level in the gap, so it would be seen only out of equilibrium, as after light or irradiation."], "structure_in_HSE06": {"in_words": "One F lies between the sites, with 1 Si at 1.69 Å. One P lies 0.52 Å from a 4-fold site of Si, with 3 O at 1.62 to 1.74 Å and 1 Si at 2.47 Å. A 2-fold site of O is empty, 1.44 Å from the F and 1.27 Å from the P. Those two atoms are 2.64 Å apart.", "atoms_as_element_x_y_z_spin": ["F -0.13 0.42 -1.28 0.04", "P 0.32 -0.36 1.20 0.40", "Si -1.45 -0.30 -0.51 0.25", "O 1.70 -0.75 0.43 0.03", "O 0.11 -1.81 1.91 0.03", "O 1.08 0.28 2.63 0.12"]}, "spin_on_all_atoms_by_element": {"HSE06": {"F": 0.04, "O": 0.28, "P": 0.4, "Si": 0.27}, "DD-PBE0": {"F": 0.04, "O": 0.28, "P": 0.41, "Si": 0.27}, "r²SCAN": {"F": 0.04, "O": 0.29, "P": 0.4, "Si": 0.27}, "PBEsol": {"F": 0.04, "O": 0.3, "P": 0.39, "Si": 0.27}}, "isotopes": {"³¹P": {"I": "1/2", "γ/2π_MHz/T": 17.251, "natural_abundance_percent": 100.0, "tests_on_radicals": {"with s-like spin": {"all_electron_a_in_HSE06_MHz": 1159, "VASP's_error_percent": {"HSE06": 2, "r²SCAN": -4, "PBEsol": 3}}, "with pure p spin": {"all_electron_a_in_HSE06_MHz": 131, "VASP's_error_percent": {"HSE06": 14, "r²SCAN": -21, "PBEsol": 31}}, "VASP's_error_in_b_in_HSE06_percent": -1}}, "¹⁹F": {"I": "1/2", "γ/2π_MHz/T": 40.078, "natural_abundance_percent": 100.0, "tests_on_radicals": {"with s-like spin": {"all_electron_a_in_HSE06_MHz": 999, "VASP's_error_percent": {"HSE06": -1, "r²SCAN": 7, "PBEsol": 0}}, "with pure p spin": {"all_electron_a_in_HSE06_MHz": 153, "VASP's_error_percent": {"HSE06": 32, "r²SCAN": 205, "PBEsol": 59}}, "VASP's_error_in_b_in_HSE06_percent": 1}}, "²⁹Si": {"I": "1/2", "γ/2π_MHz/T": -8.465, "natural_abundance_percent": 4.6832, "tests_on_radicals": {"with s-like spin": {"all_electron_a_in_HSE06_MHz": -416, "VASP's_error_percent": {"HSE06": 1, "r²SCAN": -5, "PBEsol": 2}}, "with pure p spin": {"all_electron_a_in_HSE06_MHz": -145, "VASP's_error_percent": {"HSE06": 3, "r²SCAN": -15, "PBEsol": 8}}, "VASP's_error_in_b_in_HSE06_percent": -1}}, "¹⁷O": {"I": "5/2", "γ/2π_MHz/T": -5.774, "Q_barn": -0.0256, "natural_abundance_percent": 0.038, "tests_on_radicals": {"with s-like spin": {"all_electron_a_in_HSE06_MHz": -275, "VASP's_error_percent": {"HSE06": 3, "r²SCAN": 15, "PBEsol": 6}}, "with pure p spin": {"all_electron_a_in_HSE06_MHz": -58.8, "VASP's_error_percent": {"HSE06": 5, "r²SCAN": 69, "PBEsol": 19}}, "VASP's_error_in_b_in_HSE06_percent": 2}}}, "about_the_shells": "No symmetry was imposed on the runs. The approximate point group has those of the crystal's operations that keep the nearby atoms within 0.07 Å (0.2 Å in a flexible network, if its bonds match), and the main spins and their couplings within 15%, in HSE06 or on a mesh if one was run. Spins and tensors are averaged over it, since the supercell and its k-point often have less symmetry than the defect. Where they split like nuclei by more than that, the group found is too low. A shell is the nuclei of one element that lie about as far from the defect's middle and whose principal values match within about 5% of the largest, by symmetry or by chance. Its values are their mean, and its place, neighbours and axis are those of one of them. Only the defect's own atoms, those with the most spin and the most strongly coupled are given, and none that lies nearly as close to the defect's image in the next cell. The values are for one frozen structure, whose spin can be gathered on fewer atoms than ESR finds. A real centre that hops or tunnels between like distortions shows their average, and one on another of the host's sites may differ.", "approximate_point_group": "C1", "shells": [{"nucleus": "³¹P", "count": 1, "role": "the defect's own and the one with the most spin in HSE06", "place_Å": "0.32 -0.36 1.20", "neighbours": "3 O at 1.62 to 1.74 Å and 1 Si at 2.47 Å", "spin_on_each_atom": {"HSE06": 0.402, "DD-PBE0": 0.407, "r²SCAN": 0.399, "PBEsol": 0.387}, "spin_in_its_sphere_in_HSE06": {"s": 0.038, "p": 0.145, "d": 0.048}, "isotropic_a_MHz": {"HSE06": 818, "DD-PBE0": 835, "r²SCAN": 824, "PBEsol": 793}, "axial_b_MHz": {"HSE06": 122, "DD-PBE0": 127, "r²SCAN": 120, "PBEsol": 111}, "principal_values_in_HSE06_MHz": [1061, 718, 675], "axis_of_b_in_HSE06": "-0.05 0.93 0.36"}, {"nucleus": "¹⁹F", "count": 1, "role": "the defect's own", "place_Å": "-0.13 0.42 -1.28", "from_the_nearest_atom_with_the_most_spin_Å": 2.64, "neighbours": "1 Si at 1.69 Å", "spin_on_each_atom": {"HSE06": 0.042, "DD-PBE0": 0.042, "r²SCAN": 0.042, "PBEsol": 0.044}, "spin_in_its_sphere_in_HSE06": {"s": 0.002, "p": 0.025}, "isotropic_a_MHz": {"HSE06": 151, "DD-PBE0": 164, "r²SCAN": 151, "PBEsol": 130}, "core's_part_of_a_in_HSE06_MHz": -39.7, "axial_b_MHz": {"HSE06": 65.8, "DD-PBE0": 65.6, "r²SCAN": 66.6, "PBEsol": 65.2}, "principal_values_in_HSE06_MHz": [282, 88.4, 81.3], "axis_of_b_in_HSE06": "0.33 0.79 -0.52"}, {"nucleus": "²⁹Si", "count": 1, "place_Å": "-1.45 -0.30 -0.51", "from_the_nearest_atom_with_the_most_spin_Å": 2.47, "neighbours": "3 O at 1.67 to 1.71 Å, 1 F at 1.69 Å and 1 P at 2.47 Å", "spin_on_each_atom": {"HSE06": 0.254, "DD-PBE0": 0.257, "r²SCAN": 0.252, "PBEsol": 0.242}, "spin_in_its_sphere_in_HSE06": {"s": 0.056, "p": 0.068, "d": 0.018}, "isotropic_a_MHz": {"HSE06": -534, "DD-PBE0": -532, "r²SCAN": -529, "PBEsol": -529}, "axial_b_MHz": {"HSE06": -25.9, "DD-PBE0": -26.7, "r²SCAN": -26.0, "PBEsol": -23.8}, "principal_values_in_HSE06_MHz": [-586, -508, -508], "axis_of_b_in_HSE06": "0.70 -0.39 0.60"}, {"nucleus": "¹⁷O", "count": 1, "place_Å": "1.08 0.28 2.63", "from_the_nearest_atom_with_the_most_spin_Å": 1.74, "neighbours": "1 Si at 1.60 Å and 1 P at 1.74 Å", "spin_on_each_atom": {"HSE06": 0.121, "DD-PBE0": 0.122, "r²SCAN": 0.122, "PBEsol": 0.119}, "spin_in_its_sphere_in_HSE06": {"s": 0.015, "p": 0.083}, "isotropic_a_MHz": {"HSE06": -135, "DD-PBE0": -141, "r²SCAN": -138, "PBEsol": -127}, "core's_part_of_a_in_HSE06_MHz": 12.9, "axial_b_MHz": {"HSE06": -18.3, "DD-PBE0": -18.7, "r²SCAN": -18.8, "PBEsol": -17.4}, "principal_values_in_HSE06_MHz": [-171, -117, -115], "axis_of_b_in_HSE06": "0.60 -0.19 0.77", "quadrupole_coupling_eQVzz/h_MHz": {"HSE06": -6.1, "DD-PBE0": -6.23, "r²SCAN": -5.9, "PBEsol": -5.76}, "η_in_HSE06": 0.33}, {"nucleus": "¹⁷O", "count": 1, "place_Å": "-2.57 -0.80 0.67", "from_the_nearest_atom_with_the_most_spin_Å": 2.98, "neighbours": "2 Si at 1.59 to 1.71 Å", "spin_on_each_atom": {"HSE06": 0.028, "DD-PBE0": 0.027, "r²SCAN": 0.026, "PBEsol": 0.029}, "spin_in_its_sphere_in_HSE06": {"s": 0.006, "p": 0.011}, "isotropic_a_MHz": {"HSE06": -58.8, "DD-PBE0": -57.5, "r²SCAN": -58.9, "PBEsol": -60.5}, "core's_part_of_a_in_HSE06_MHz": 0.83, "axial_b_MHz": {"HSE06": -3.08, "DD-PBE0": -3.13, "r²SCAN": -3.16, "PBEsol": -2.96}, "principal_values_in_HSE06_MHz": [-65.0, -56.1, -55.4], "axis_of_b_in_HSE06": "0.91 -0.09 -0.42", "quadrupole_coupling_eQVzz/h_MHz": {"HSE06": -5.66, "DD-PBE0": -5.75, "r²SCAN": -5.45, "PBEsol": -5.37}, "η_in_HSE06": 0.04}, {"nucleus": "²⁹Si", "count": 1, "place_Å": "-4.05 -0.57 1.23", "from_the_nearest_atom_with_the_most_spin_Å": 4.38, "neighbours": "4 O at 1.59 to 1.63 Å", "spin_on_each_atom": {"HSE06": 0.007, "DD-PBE0": 0.006, "r²SCAN": 0.007, "PBEsol": 0.008}, "spin_in_its_sphere_in_HSE06": {"s": 0.004, "p": 0.004}, "isotropic_a_MHz": {"HSE06": -36.0, "DD-PBE0": -32.5, "r²SCAN": -37.4, "PBEsol": -42.6}, "axial_b_MHz": {"HSE06": -1.56, "DD-PBE0": -1.54, "r²SCAN": -1.55, "PBEsol": -1.56}, "principal_values_in_HSE06_MHz": [-39.1, -34.5, -34.5], "axis_of_b_in_HSE06": "0.90 -0.15 -0.41"}, {"nucleus": "¹⁷O", "count": 1, "place_Å": "-1.71 -1.48 -1.67", "from_the_nearest_atom_with_the_most_spin_Å": 3.69, "neighbours": "2 Si at 1.60 to 1.67 Å", "spin_on_each_atom": {"HSE06": 0.034, "DD-PBE0": 0.033, "r²SCAN": 0.035, "PBEsol": 0.037}, "spin_in_its_sphere_in_HSE06": {"s": 0.003, "p": 0.021}, "isotropic_a_MHz": {"HSE06": -23.1, "DD-PBE0": -22.5, "r²SCAN": -26.0, "PBEsol": -24.6}, "core's_part_of_a_in_HSE06_MHz": 3.58, "axial_b_MHz": {"HSE06": -5.02, "DD-PBE0": -5.02, "r²SCAN": -5.3, "PBEsol": -5.01}, "principal_values_in_HSE06_MHz": [-33.1, -18.2, -17.9], "axis_of_b_in_HSE06": "0.58 0.14 0.80", "quadrupole_coupling_eQVzz/h_MHz": {"HSE06": -4.83, "DD-PBE0": -4.92, "r²SCAN": -4.59, "PBEsol": -4.59}, "η_in_HSE06": 0.58}, {"nucleus": "¹⁷O", "count": 1, "place_Å": "0.11 -1.81 1.91", "from_the_nearest_atom_with_the_most_spin_Å": 1.62, "neighbours": "1 Si at 1.61 Å and 1 P at 1.62 Å", "spin_on_each_atom": {"HSE06": 0.026, "DD-PBE0": 0.025, "r²SCAN": 0.027, "PBEsol": 0.029}, "spin_in_its_sphere_in_HSE06": {"s": 0.001, "p": 0.008}, "isotropic_a_MHz": {"HSE06": -4.73, "DD-PBE0": -4.37, "r²SCAN": -8.57, "PBEsol": -5.02}, "core's_part_of_a_in_HSE06_MHz": 1.49, "axial_b_MHz": {"HSE06": -3.69, "DD-PBE0": -3.69, "r²SCAN": -3.86, "PBEsol": -3.72}, "principal_values_in_HSE06_MHz": [-12.1, -2.19, 0.11], "axis_of_b_in_HSE06": "0.20 0.40 0.90", "quadrupole_coupling_eQVzz/h_MHz": {"HSE06": -7.35, "DD-PBE0": -7.49, "r²SCAN": -7.15, "PBEsol": -6.97}, "η_in_HSE06": 0.37}], "agreement_between_methods": {"about": "Each is against HSE06. The overlap is 1 − Σ|s − s′|/Σ(|s| + |s′|) over all atoms, and is 1 where their spins are the same. The counts and the mean are over the shells above that have a principal value of 5 MHz or more in HSE06, and the mean is of the changes' sizes, in the principal value whose axis lies nearest to that of HSE06's largest.", "DD-PBE0": {"overlap_of_the_atoms'_spins": 0.99, "shells_with_the_same_sign_of_a": "8 of 8", "same_strongest_shell": true, "mean_change_in_the_largest_principal_value_percent": 3}, "r²SCAN": {"overlap_of_the_atoms'_spins": 0.99, "shells_with_the_same_sign_of_a": "8 of 8", "same_strongest_shell": true, "mean_change_in_the_largest_principal_value_percent": 7}, "PBEsol": {"overlap_of_the_atoms'_spins": 0.97, "shells_with_the_same_sign_of_a": "8 of 8", "same_strongest_shell": true, "mean_change_in_the_largest_principal_value_percent": 6}}, "host_crystal": {"space_group": "P3_221", "primitive_cell_Å": ["4.9192 0.0000 0.0000", "-2.4596 4.2602 0.0000", "0.0000 0.0000 5.4160"], "supercell_matrix": [[-2, 1, 0], [-2, -3, 0], [2, 1, 2]], "nearest_image_Å": 13}, "run_times": ["a rough start in PBEsol or PBEsol+U, an HSE06 relaxation, and the couplings in HSE06 and then in the three other methods, in VASP (144 atoms): 5,612 s on 16 vCPUs (AMD EPYC)."]}